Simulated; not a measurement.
{"formula": "RhZnIn", "space_group": "Cmcm", "property": "optical response and colour of a metal", "method": {"name": "r²SCAN", "program": "dft", "known_error": "In our tests on 21 metals, its reflectance near 633 nm missed the measured one by 4 percentage points in the median, but by 19 to 28 in copper, TiN and AuAl₂, and in an earlier test by 38 in VN."}, "notes": ["The spectrum is that of independent particles, without local fields or spin–orbit coupling. The free electrons' damping isn't calculated, but taken as 0.1 eV. The transitions between bands are smeared by 0.1 eV, and their lifetimes, which would smooth peaks and dips, are left out.", "A reflectance is a flat surface's at normal incidence, and the colour is that of its mirror reflection in daylight. They and ε are means over polarisations. The film is free-standing and has that mean ε, and the sunlight is AM1.5G. The sphere is far smaller than the wavelength, and a value for a range is a mean over photon energy. The dip is the lowest clear local minimum from 390 to 750 nm, and its place is only rough.", "The lowest plasmon is taken as the first energy at which ε₁ rises through zero with an ε₂ under 2, or under 5 if that zero is sharp. The strongest peak of energy loss can lie far higher. Over 8 eV ε₁ often grazes zero, so the plasmon can be many eV wide, and another zero could have counted. Its energy hasn't been tested against measurement."], "structure": {"cell": {"a": 4.062, "b": 9.603, "c": 5.119}, "sites": [["Rh", "4c", 0, 0.4103, 0.25], ["Zn", "4a", 0, 0, 0], ["In", "4c", 0, 0.7048, 0.25]], "relaxed_in": "r²SCAN", "starting_structure": "a calculated one from the Alexandria database"}, "values": {"unscreened_plasma_energy_of_free_electrons_eV": 5.57, "least_unscreened_plasma_energy_over_polarisations_eV": 3.82, "polarisation_of_plasmon_and_onset": "along a", "lowest_plasmon_eV": 13.46, "interband_onset_eV": null, "reflectance_percent": {"450 nm": 37, "550 nm": 37, "633 nm": 52, "650 nm": 54}, "permittivity_at_633_nm": {"ε1": -3.3, "ε2": 9.7}, "dip_in_reflectance": {"wavelength_nm": 520, "reflectance_percent": 35}, "interband_ε2": {"0.5 eV": 34, "0.75 eV": 27, "1 eV": 31, "1.25 eV": 18, "1.5 eV": 14, "2 eV": 9.1, "3 eV": 12, "5 eV": 10}, "plasmonic_quality_−ε1/ε2_at_633_nm": 0.35, "colour_CIELAB": {"L*": 70, "a*": 12, "b*": 4, "C*": 13}, "sunlight_absorbed_by_an_opaque_piece_percent": 41, "daylight_through_a_10_nm_film_percent": 46, "width_of_hyperbolic_range_eV": 0.0, "absorption_of_a_small_sphere_in_water_um2_per_um3": {"400 to 700 nm": 21, "700 to 1350 nm": 6.4}, "mean_interband_ε2_from_800_to_2500_nm": 24}, "ground_state": {"method": "r²SCAN", "program": "dft", "energy_above_hull_meV_per_atom": 39, "magnetic_order": "none"}, "notes_on_the_results": {"notes": ["The free electrons' plasma energy is 5.57 eV (6.6 along a, 3.8 along b and 5.9 along c). The plasmon is given for light polarised along a, where the crystal conducts best. That polarisation's ε₁ first rises through zero at 2.27 eV, but with an ε₂ of 7.2 that is too damped to count as a plasmon. The lowest zero that is sharp, or has little loss, is the plasmon at 13.46 eV.", "Up to 8 eV, the mean ε₂ of the transitions between bands has a local peak of 14 at 4.3 eV. For light polarised along a, the ε₂ of the transitions between bands is already over 1 at 0.3 eV, the lowest energy that is looked at, so no onset is given. A clear window, in which it stays under 1 just above the plasmon, is looked for only where the plasmon lies under 5 eV.", "At 633 nm, by axis, ε is −5.9 + 7.0i along a, −0.74 + 13i along b and −3.4 + 9.5i along c. Depending on the polarisation, it reflects 60% along a, 47% along b and 50% along c, a contrast of 13 points.", "Between 0.5 and 5 eV, a small sphere of it in water absorbs with its most prominent peak at 2.16 eV, where its cross-section for each volume is 27 μm² per μm³ and ε is −2.1 + 6.5i for the polarisation that absorbs most. By 5 eV that cross-section has risen further, to 51. The sphere's plasmon needs ε₁ near −3.5 and a small ε₂.", "From 3.96 eV to 4.31 eV, ε₁ is negative for one polarisation and positive for another, and that is the widest of several such stretches. But to count as hyperbolic it has to be larger in size than ε₂ in both, and no such range is 0.05 eV wide. Within that stretch it comes nearest at 4.20 eV, where ε is −0.46 + 9.9i along a, 0.40 + 12i along b and 7.4 + 21i along c."]}, "run_times": {"this_property": ["r²SCAN single point with independent-particle optics (6 atoms, 672 k-points, 336-point k-mesh for the optics, 85 bands, k·p interpolation between the k-points): 58 s on 4 vCPUs (AMD EPYC)."]}}